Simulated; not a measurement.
{"formula": "InSb3Te6", "space_group": "P2_1/m", "property": "band gap", "method": {"name": "HSE06, without phonons or spin–orbit coupling, but for the values that name the coupling", "program": "dft"}, "notes": ["HSE06's band edges were sought on its k-mesh, at points where the ground state's bands lie at or near their edges, and where its own levels pointed to a narrower gap. So a place that symmetry doesn't fix is usually taken from those bands, and is only rough.", "The change that spin–orbit coupling makes to the gap is from HSE06 made self-consistent with it.", "Coordinates of k are in the reciprocal axes of the conventional cell."], "caution": "The crystal's structure or ground state is in some doubt; see the notes after the results.", "structure": {"cell": {"a": 12.768, "b": 4.25, "c": 14.131, "beta": 117.08}, "sites": [["In", "2e", 0.0472, 0.25, 0.4056], ["Sb", "2e", 0.2623, 0.25, 0.7664], ["Sb", "2e", 0.4471, 0.25, 0.3531], ["Sb", "2e", 0.9016, 0.25, 0.0655], ["Te", "2e", 0.1675, 0.25, 0.0917], ["Te", "2e", 0.4877, 0.25, 0.7661], ["Te", "2e", 0.6521, 0.25, 0.5494], ["Te", "2e", 0.6657, 0.25, 0.0717], ["Te", "2e", 0.8355, 0.25, 0.4263], ["Te", "2e", 0.9735, 0.25, 0.743]], "relaxed_in": "r²SCAN+rVV10", "starting_structure": "a calculated one from the Alexandria database"}, "values": {"band_gap_eV": 0.34, "gap_type": "indirect", "valence_top_at": "near k = (0, 0.17, 0.5)", "conduction_bottom_at": "zone-boundary point k = (0, 0, 0.5)", "least_direct_gap_eV": 0.66, "least_direct_gap_at": "near k = (0.05, 0, 0.39)", "band_gap_with_spin_orbit_eV": 0.32, "least_direct_gap_with_spin_orbit_eV": 0.54}, "ground_state": {"method": "r²SCAN+rVV10", "program": "dft", "energy_above_hull_meV_per_atom": 72, "band_gap_eV": 0.16, "band_gap_with_spin_orbit_eV": 0.17, "magnetic_order": "none"}, "notes_on_the_results": {"notes": ["At their nearest, the two edges' k-points lie 0.25 Å⁻¹ apart.", "The coupling changes the ground state's gap, and its direct gaps on average, by so little that the bands are taken not to be inverted by it.", "The remaining notes are on the crystal's structure and ground state.", "The ground state's band edges weren't searched for again with spin–orbit coupling, so its gap with that may be too wide."], "on_the_method": {"known_error": "In our tests on 27 semiconductors to which it gave under 1 eV, HSE06 missed the measured gap by 0.2 eV on average."}}, "run_times": {"this_property": ["HSE06 single point with band energies, 6 runs (20 atoms): from 46 s (18 k-points, bands at 10 k-points) to 91 s (15 k-points, bands at 13 k-points) on 32 vCPUs, summing to 6.7 min.", "HSE06 single point with band energies, 4 runs (20 atoms, 8 k-points): from 55 s to 2.6 min (both of those: bands at 11 k-points) on 16 vCPUs, summing to 6.8 min.", "HSE06+SOC single point with band energies, 3 runs (20 atoms, 15 k-points): from 16 min (bands at 3 k-points) to 66 min (bands at 13 k-points) on 8 vCPUs, summing to 1.9 h.", "Together these used 20 vCPU-hours."]}}